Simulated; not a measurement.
{"formula": "FePtBr6", "space_group": "C2/c", "property": "band gap", "method": {"name": "HSE06, without phonons or spin–orbit coupling, but for the values that name the coupling", "program": "dft", "known_error": "In our tests on 44 magnetic insulators of 3d metals, HSE06 missed the measured gap, mostly an edge of absorption, by 0.7 eV on average, and was usually too wide."}, "notes": ["HSE06's band edges were sought on its k-mesh, at points where the ground state's bands lie at or near their edges, and where its own levels pointed to a narrower gap. So a place that symmetry doesn't fix is usually taken from those bands, and is only rough.", "That is with the moments along c, and is only an estimate, since a magnet's band edges may be other states in the two methods.", "Coordinates of k are in the reciprocal axes of the conventional cell.", "The remaining notes are on the crystal's structure and ground state.", "The crystal's structure is within 0.1 Å of space group P-31c.", "r²SCAN+U+rVV10 can choose the wrong magnetic order, or give one to a crystal that really has none.", "With a U, an order of the d orbitals can distort a crystal far more than it really does."], "structure": {"cell": {"a": 6.473, "b": 11.204, "c": 11.99, "beta": 90.09}, "sites": [["Fe", "4e", 0, 0.0015, 0.25], ["Pt", "4e", 0, 0.6665, 0.25], ["Br", "8f", 0.15, 0.1746, 0.8704], ["Br", "8f", 0.1628, 0.4868, 0.8711], ["Br", "8f", 0.1875, 0.162, 0.3704]], "relaxed_in": "r²SCAN+U+rVV10 (U = 2.5 eV on Fe)", "starting_structure": "a guess, made by putting other elements into another crystal's structure, and relaxing or resizing it with learned potentials"}, "values": {"band_gap_eV": 1.99, "gap_type": "indirect, but nearly direct", "valence_top_at": "near k = (0.43, 0.01, −0.26)", "conduction_bottom_at": "near k = (0.4, 0, 0.33)", "least_direct_gap_eV": 2.01, "least_direct_gap_at": "near k = (0.4, 0, 0.33)", "band_gap_with_spin_orbit_eV": 2.02, "sizes_of_the_largest_moments_within_atomic_spheres_μB": {"Fe": 3.63}}, "ground_state": {"method": "r²SCAN+U+rVV10", "program": "dft", "energy_above_hull_meV_per_atom": 0, "band_gap_eV": 1.44, "band_gap_with_spin_orbit_eV": 1.47, "magnetic_order": "antiferromagnetic"}, "notes_on_the_results": {"notes": ["At their nearest, the two edges' k-points lie 0.22 Å⁻¹ apart.", "The gap with spin–orbit coupling is HSE06's, plus the 0.03 eV that the coupling adds to the gap in r²SCAN+U+rVV10 on this structure.", "The remaining notes are on the crystal's structure and ground state.", "The crystal's relaxation began in space group P-31c with 16 atoms in the primitive cell, and didn't keep that symmetry."]}, "run_times": {"this_property": ["HSE06 single point with band energies (16 atoms, 24 k-points, bands at 6 k-points, spin-polarised): 3.0 min on 16 vCPUs (Intel Xeon)."]}}